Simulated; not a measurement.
{"formula": "CsKPaBr6", "space_group": "P-31c", "property": "lattice thermal conductivity", "of": {"temperature_K": 300}, "method": {"name": "harmonic phonons by finite displacements in r²SCAN+rVV10", "program": "Our DFT code for the forces and phonopy 4.13 for the interpolation, with our own scripts for the force constants and sums", "known_error": "In our tests of r²SCAN, 11 of 136 crystals with a measured structure had an imaginary mode, and in 7 crystals whose lowest mode was at 20i to 73i cm⁻¹, VASP's lay within 9 cm⁻¹ of it."}, "notes": ["The vibrations are calculated without spin–orbit coupling, which can shift them with such heavy atoms.", "The remaining notes are on the crystal's structure and ground state.", "Few compounds of Pa have been made, so a missing competing phase is likelier than usual.", "A partly filled 5f shell has several states in r²SCAN, and a calculation can end in one that is up to 0.1 eV per atom above the lowest, with another gap and another ranking of the magnetic orders.", "r²SCAN puts the filled 5f levels of protactinium too high and the empty ones too low, so the real gap may be much wider than r²SCAN's, as it was by 1.5 to 2 eV in our tests of three dioxides.", "With spin–orbit coupling a gap in r²SCAN+rVV10 is usually too narrow, so it needn't be nearer the real one than the gap without.", "r²SCAN+rVV10 can choose the wrong magnetic order, or give one to a crystal that really has none."], "caution": "Some of these results are doubtful; see the notes after them.", "values": {"conductivity_W_per_m_K": null}, "structure": {"cell": {"a": 8.147, "c": 13.555}, "sites": [["Cs", "2b", 0, 0, 0], ["K", "2c", "1/3", "2/3", 0.25], ["Pa", "2d", "2/3", "1/3", 0.25], ["Br", "12i", 0.0422, 0.3971, 0.6301]], "relaxed_in": "r²SCAN+rVV10", "starting_structure": "a calculated one from the Alexandria database"}, "ground_state": {"method": "r²SCAN+rVV10", "program": "our DFT code", "energy_above_hull_meV_per_atom": 65, "magnetic_order": "ferromagnetic", "kind_of_order_is_decided_in_this_method": false}, "notes_on_the_results": {"notes": ["No conductivity was calculated, since the Boltzmann equation needs every phonon to be real.", "There are imaginary modes at 3 of the 4 wavevectors that were calculated. The lowest calculated mode is 23i cm⁻¹ at Γ. It has 66% of its kinetic energy on Br and 28% on Cs. Cs moves furthest. So the crystal would probably distort at 0 K, unless zero-point motion prevents it. Heat can make such a structure stable, which harmonic phonons can't show.", "The remaining notes are on the crystal's structure and ground state.", "The ground state's moments on protactinium are the spins alone, without the orbital moments that spin–orbit coupling brings. The real moments on protactinium, and their order, may be quite different, or they may vanish.", "The magnetic order is undecided, since the lowest states are too close to rank with confidence. The spins lie 8.1 Å or more apart and hardly couple, so they would be paramagnetic at all but the lowest temperatures."]}, "run_times": {"this_property": ["Our DFT code, r²SCAN+rVV10 single point, 48 runs (spin-polarised): from 1.7 min (18 atoms, 4×4×4 k-mesh) to 33 min (36 atoms, 32 k-points) on 16 vCPUs, summing to 12 h.", "Our DFT code, PBEsol+U single point, 4 runs (18 atoms, spin-polarised): from 11 s (12 k-points, light settings) to 37 s (18 k-points) on 4 vCPUs, summing to 1.7 min.", "Our DFT code, PBEsol+U search for the lowest filling of the orbitals, 2 runs (18 atoms, spin-polarised, light settings): 11 s (4 k-points) and 16 s (3 k-points) on 4 vCPUs (Intel Xeon).", "Our DFT code, PBEsol+U relaxation, 2 runs (18 atoms, spin-polarised): 41 s (75 k-points, 2 steps) and 44 s (18 k-points, 10 steps) on 16 vCPUs.", "Our DFT code, PBEsol+U single point with band energies, 2 runs (18 atoms, 75 k-points, spin-polarised): 52 s (bands at 32 k-points) and 61 s (bands at 34 k-points) on 16 vCPUs (Intel Xeon).", "Our DFT code, PBEsol+U DFPT permittivity and Born charges with their ground state (18 atoms, 18 k-points, 32-point k-mesh for the field's response in a reduced basis, spin-polarised): 5.1 min on 16 vCPUs (Intel Xeon).", "phonopy, phonon spectrum and thermal properties from given force constants (18 atoms): 4 s on 4 vCPUs (AMD EPYC).", "phonopy, phonon density of states from given force constants (18 atoms): 3 s on 4 vCPUs (AMD EPYC).", "Together these used 196 vCPU-hours."]}}